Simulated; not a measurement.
{"formula": "Ca3PdBi3", "space_group": "C2/m", "property": "plasma frequency and Fermi velocity", "method": {"name": "r²SCAN+rVV10", "program": "The DFT code and BoltzTraP2 26.3.1", "known_error": "In our tests on 28 metals, its plasma frequencies missed the measured ones by 13% in the median and were mostly too high, most of all in the magnets Fe and FeSn, at 1.7 and 2.6 times the measured."}, "notes": ["BoltzTraP2 interpolated the bands from 2998 irreducible k-points. The sums over the Fermi surface are at 300 K, without spin–orbit coupling. The plasma frequency is Drude's, unscreened. All electrons are taken to have one mean free path λ, which isn't calculated. Correlations that make electrons heavier are left out."], "structure": {"cell": {"a": 11.872, "b": 4.543, "c": 15.258, "beta": 104.34}, "sites": [["Ca", "4i", 0.0478, 0, 0.3934], ["Ca", "4i", 0.0682, 0, 0.9127], ["Ca", "4i", 0.2484, 0, 0.2315], ["Pd", "4i", 0.2719, 0, 0.6131], ["Bi", "4i", 0.3404, 0, 0.9254], ["Bi", "4i", 0.3554, 0, 0.4467], ["Bi", "4i", 0.4647, 0, 0.7598]], "relaxed_in": "r²SCAN+rVV10", "starting_structure": "a calculated one from the Alexandria database"}, "values": {"plasma_frequency_eV": 2.67, "rms_fermi_velocity_1e5_m_per_s": 4.65, "resistivity_times_mean_free_path_1e-16_ohm_m2": 33.9, "lowest_plasma_frequency_eV": 1.55, "highest_plasma_frequency_eV": 3.19, "resistivity_times_mean_free_path_along_best_axis_1e-16_ohm_m2": 24.7, "resistivity_times_mean_free_path_along_worst_axis_1e-16_ohm_m2": 96.4}, "ground_state": {"method": "r²SCAN+rVV10", "program": "dft", "energy_above_hull_meV_per_atom": 63, "magnetic_order": "none"}, "notes_on_the_results": {"notes": ["The plasma frequency is 3.19 eV at 2° from [10−1], 2.98 along b and 1.55 at 13° from [101], with a root mean square of 2.67. On their own k-mesh, these sums have 0.36 states per eV and atom at the Fermi level.", "The resistivity times λ is 24.7 × 10⁻¹⁶ Ω m² at 2° from [10−1], 26.5 along b and 96.4 at 13° from [101], with a harmonic mean of 33.9."]}, "run_times": {"this_property": ["r²SCAN+rVV10 single point with band energies, 11 runs (14 atoms, 120 k-points): from 12 s (bands at 58 k-points) to 2.5 min (bands at 1,000 k-points) on 16 vCPUs, summing to 10 min.", "BoltzTraP2, band interpolation and Boltzmann transport, 5 runs (14 atoms, 7 bands): from 2 s (58 irreducible k-points) to 38 s (2,998 irreducible k-points) on 4 vCPUs (Intel Xeon), summing to 53 s.", "Together these used 2.7 vCPU-hours."]}}